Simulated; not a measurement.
{"formula": "Sr2CaSnN", "space_group": "P4/mmm", "property": "Bader charges", "method": {"name": "r²SCAN+rVV10, with Bader's analysis of the density", "program": "our DFT code", "known_error": "In our tests on over 100 crystals, our DFT code's and VASP's mean charges of an element differed by 0.01 e in the median, and by about 0.3 e at most, in perchlorates, where our DFT code's match a calculation with all the electrons."}, "notes": ["A Bader charge is not an oxidation state: in a salt it's usually smaller, and in an alloy it also counts how the atoms share the space.", "Our own script averages the atoms' charges, and gives any maximum of the density on a bond between two like atoms of a non-metal or metalloid to those atoms.", "Electrons between the atoms, as in an electride, count as an atom's unless the density has a maximum there.", "The values leave out spin–orbit coupling."], "values": {"mean_charges_e": {"Sr": 1.33, "Ca": 1.37, "Sn": -2.05, "N": -1.98}, "mean_basin_volumes_Å3": {"Sr": 20.2, "Ca": 15.5, "Sn": 56.2, "N": 20.9}}, "structure": {"cell": {"a": 5.26, "c": 4.806}, "sites": [["Sr", "2e", 0, 0.5, 0.5], ["Ca", "1a", 0, 0, 0], ["Sn", "1c", 0.5, 0.5, 0], ["N", "1b", 0, 0, 0.5]], "relaxed_in": "r²SCAN+rVV10", "starting_structure": "a calculated one from the Alexandria database"}, "ground_state": {"method": "r²SCAN+rVV10", "program": "our DFT code", "energy_above_hull_meV_per_atom": 28, "magnetic_order": "none"}, "run_times": {"this_property": ["Our DFT code, r²SCAN+rVV10 single point with Bader charges (5 atoms, 640 k-points): 11 s on 4 vCPUs (AMD EPYC)."]}}